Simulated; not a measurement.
{"formula": "YPd4Au5", "space_group": "C2/m", "property": "electric field gradients and quadrupole couplings", "method": {"name": "r²SCAN", "program": "our DFT code", "known_error": "These runs use's own PAW data, which differ from the ground state's."}, "notes": ["The gradients are for atoms at rest. Vzz is the tensor's principal value of largest size. A coupling is the size of eQVzz/h, for the isotope's tabulated quadrupole moment Q (Stone, IAEA, INDC(NDS)-0833, 2021). A site's number counts its element's sites in the structure's order.", "Spin–orbit coupling is left out, which can move the gradients at and beside Au. In our tests it moved some heavy elements' by next to nothing, and Bi's in Bi₂Se₃ by over half."], "caution": "Some of these results are doubtful; see the notes after them.", "structure": {"cell": {"a": 13.392, "b": 4.655, "c": 5.704, "beta": 102.78}, "sites": [["Y", "2a", 0, 0, 0], ["Pd", "4i", 0.2074, 0, 0.3307], ["Pd", "4i", 0.3961, 0, 0.1642], ["Au", "2c", 0, 0, 0.5], ["Au", "4i", 0.2101, 0, 0.83], ["Au", "4i", 0.4008, 0, 0.656]], "relaxed_in": "r²SCAN", "starting_structure": "a calculated one from the Alexandria database"}, "values": {"sites": {"Y": {"Vzz_1e21_V_per_m2": 1.45, "asymmetry": 0.41}, "Pd1": {"Vzz_1e21_V_per_m2": 4.03, "asymmetry": 0.19, "isotope": "105Pd", "quadrupole_coupling_size_MHz": 64.3, "highest_NQR_line_MHz": 19.1}, "Pd2": {"Vzz_1e21_V_per_m2": -3.96, "asymmetry": 0.54, "isotope": "105Pd", "quadrupole_coupling_size_MHz": 63.2, "highest_NQR_line_MHz": 18.0}, "Au1": {"Vzz_1e21_V_per_m2": 25.9, "asymmetry": 0.09, "Vzz_axis": "towards a neighbouring Y", "isotope": "197Au", "quadrupole_coupling_size_MHz": 342, "highest_NQR_line_MHz": 171}, "Au2": {"Vzz_1e21_V_per_m2": 3.88, "asymmetry": 0.18, "Vzz_axis": "along a", "isotope": "197Au", "quadrupole_coupling_size_MHz": 51.4, "highest_NQR_line_MHz": 25.8}, "Au3": {"Vzz_1e21_V_per_m2": -5.04, "asymmetry": 0.02, "Vzz_axis": "towards a neighbouring Au", "isotope": "197Au", "quadrupole_coupling_size_MHz": 66.6, "highest_NQR_line_MHz": 33.3}}}, "ground_state": {"method": "r²SCAN", "program": "our DFT code", "energy_above_hull_meV_per_atom": 44, "magnetic_order": "none"}, "notes_on_the_results": {"notes": ["By Löwdin's projections in our DFT code, Au1's d orbitals hold 9.68 electrons, and dxy + dx²−y² − (dxz + dyz)/2 − dz² is +0.08, with z along the axis of Vzz; Au2's d orbitals hold 9.74 electrons, and dxy + dx²−y² − (dxz + dyz)/2 − dz² is +0.02, with z along the axis of Vzz; Au3's d orbitals hold 9.71 electrons, and dxy + dx²−y² − (dxz + dyz)/2 − dz² is −0.02, with z along the axis of Vzz. These counts move charge from anions to cations, so they compare only between sites with like neighbours, and to about 0.03 electron. A positive imbalance makes Vzz more positive, but uneven p orbitals, which aren't counted, often outweigh it.", "The gradient at Pd1 and Pd2 is what is left of large parts that cancel. In our repeats of gradients over 0.3 × 10²¹ V/m² that passed our other checks, our DFT code's and VASP's sizes differed by over a quarter at 3 of 36 sites of Pd.", "The gradient at Au1, Au2 and Au3 is less sure than the known error says. Those of linear gold(I) were 11 to 38% too small, and those of square-planar gold(III) up to 1.9 mm/s off, most of all where the measured one is near zero.", "At Y, Pd1 and Pd2, a coarser mesh of k-points may change the gradient by up to a quarter, or by 0.04 × 10²¹ V/m² where it is small."]}, "run_times": {"this_property": ["Our DFT code, r²SCAN single point with electric field gradients (10 atoms, 2,592 k-points): 84 s on 16 vCPUs (Intel Xeon).", "Our DFT code, r²SCAN single point with electric field gradients on a coarser k-mesh as a check (10 atoms, 1,188 k-points): 27 s on 16 vCPUs (Intel Xeon).", "Our DFT code, r²SCAN single point (10 atoms, 588 k-points): 12 s on 16 vCPUs (AMD EPYC).", "Together these used 33 vCPU-minutes."]}}